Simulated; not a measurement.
{"formula": "YTaO4", "space_group": "I4_1/a", "property": "point defect", "of": {"defect": "O vacancy"}, "method": {"name": "r²SCAN supercell at one k-point, searched from several starting structures in PBEsol, corrected for its size, and set against HSE06's band edges", "program": "VASP 6.6.1, with our DFT code for the band edges and the permittivity, and pydefect 0.10.1 for the correction", "known_error": "Seven anion vacancies' levels were 0.6 eV from measured ones on average; formation energies were 0.5 eV off for Schottky and Frenkel pairs, nearly all in halides, and a like calculation of neutral oxygen vacancies was 0.8 eV off."}, "notes": ["Charges from +2 to −4 were calculated, in a supercell of 60 atoms whose images lie 9.9 Å apart. There, at one mean-value k-point, away from Γ, VASP relaxed 14 defect structures with PBEsol, and then, with r²SCAN, the best at each charge that the defect held. A relaxation stops, often at its first step in the second functional, once it is predicted to gain under 4 meV more in the first or 8 meV in the second, and that gain is counted. One that runs out of steps may have up to 50 meV left. The size correction (after Kumagai and Oba) uses a static permittivity of 15 to 21 by axis.", "The remaining notes are on the crystal's structure and ground state.", "In a wide-gap oxide of Ti, V, Nb, Ta, Mo or W, the gap in r²SCAN is typically 0 to 15% below the measured edge of absorption, by our tests."], "caution": "Some of these results are doubtful; see the notes after them.", "values": {"host_band_gap_eV": 6.06, "stable_charges": [2, 1, 0], "further_charges_may_be_stable": true, "transition_levels": [{"charges": "+2/+1", "above_valence_band_eV": 3.45, "below_conduction_band_eV": 2.6}, {"charges": "+1/0", "above_valence_band_eV": 4.03, "below_conduction_band_eV": 2.03}], "formation_energy_with_fermi_level_at_valence_band_top_eV": {"+2": -5.6, "+1": -2.15, "0": 1.88}, "formation_energy_with_fermi_level_in_mid_gap_eV": 0.45, "growth_for_these_energies": {"favours_the_defect": "most", "chemical_potentials_from_elements_at_0_K_eV": {"O": -4.6}, "in_equilibrium_with": ["elemental Ta", "solid Y₃TaO₇ from the Materials Project"]}, "opposite_growth": {"chemical_potentials_from_elements_at_0_K_eV": {"O": -1.1}, "in_equilibrium_with": ["O₂ gas at 1000 K and 1 bar"], "adds_to_formation_energy_eV": 3.5}, "unpaired_electrons": {"+2": 0, "+1": 1, "0": 0}, "capture_of_a_carrier": {"charge_before": 1, "captures": "hole", "zero_phonon_line_eV": 3.45, "relaxation_energy_eV": 1.39, "mean_phonon_energy_meV": 43, "huang_rhys_factor": 32.2, "classical_barrier_to_nonradiative_capture_eV": 0.77, "emission_peak_if_radiative_eV": 2.07, "emission_width_at_300_K_eV": 0.7}}, "structure": {"origin_choice": 2, "cell": {"a": 5.198, "c": 10.96}, "sites": [["Y", "4a", 0, 0.25, 0.125], ["Ta", "4b", 0, 0.25, 0.625], ["O", "16f", 0.1793, 0.0015, 0.7156]], "relaxed_in": "r²SCAN", "starting_structure": "a guess, made by putting other elements into another crystal's structure, and relaxing or resizing it with learned potentials"}, "ground_state": {"method": "r²SCAN", "program": "our DFT code", "energy_above_hull_meV_per_atom": 15, "magnetic_order": "none"}, "notes_on_the_results": {"notes": ["Aligned by the mean electrostatic potential, HSE06's valence-band top lies 0.71 eV below r²SCAN's, and its conduction-band bottom 0.40 eV above r²SCAN's, whose gap is 4.94 eV with the supercell's settings. These values leave out spin–orbit coupling, which narrows the ground state's gap by 0.02 eV. Unless it is said below, a deep level stays put while those edges move, so its depth changes by that edge's shift.", "At a charge of +2, its nearest Ta (at first 1.88 Å away) moves about 0.4 Å outwards. At a charge of +1, with one unpaired electron and 65% of the atoms' spin on one Ta, its nearest Ta (at first 1.88 Å away) moves by under 0.05 Å on average. At a charge of 0, its nearest Ta (at first 1.88 Å away) moves about 0.1 Å inwards. At a charge of −2, with two unpaired electrons and 54% of the atoms' spin on one Ta, its nearest Ta (at first 1.88 Å away) moves about 0.35 Å inwards. At a charge of −3, with one unpaired electron and 68% of the atoms' spin on one Ta, its nearest Ta (at first 1.88 Å away) moves about 0.35 Å inwards.", "At a charge of +1 the defect can capture a hole from the valence-band top, which frees 3.45 eV. The atoms then move, by 7.1 amu^½ Å in mass-weighted distance, and give 1.39 eV to phonons, so the emission peaks at 2.07 eV. Of that relaxation, 0.39 eV is the correction for the cell's size, mostly for the ions' polarisation beyond it. The motion and its forces are only those within the cell. By the forces that set off that motion, the phonons' mean energy is 43 meV, and so the Huang–Rhys factor is 32. That makes the band 0.58 eV wide at half its height in the cold, and 0.70 eV at 300 K. The two states' parabolas cross 0.77 eV up, which is the classical barrier to capture without light. Any error in HSE06's gap passes into these energies. Stiff modes rule the phonons' mean energy, so the Huang–Rhys factor is a lower bound. The hole is taken from its band's edge, though by this method it first traps itself in this crystal, by 0.48 eV, which would lower the zero-phonon line by as much. In our tests in GaN, this method's emission peaks were 0.15 to 0.9 eV too low.", "At a charge of −3 or −4 the defect has more electrons than its kind usually holds. The extra electrons may be trapped on the host's atoms beside it, and no run shows whether they would be lower if trapped far away.", "At a charge of −2, but for the move of the conduction-band bottom to HSE06's, electrons are bound hardly more deeply than in the perfect crystal, if at all, and may lie on the host. So that charge isn't counted. A charge more negative than −2 would be unusual for this defect, and isn't counted. Whether a charge more negative than 0 is stable isn't known, since that turns on an energy that this method can't give.", "These numbers aren't settled, and are only for information. With the Fermi level at the valence-band top, the formation energy came out at 7.21 eV at a charge of −1, 12.49 eV at −2, 17.83 eV at −3 and 23.23 eV at −4. Counted from the valence-band top, the runs put the level (0/−2) at 5.30 eV, the level (−2/−3) at 5.35 eV and the level (−3/−4) at 5.40 eV.", "O₂ is taken as no richer than at 1000 K and 1 bar, and all else is at 0 K. With the Fermi level less than 2.80 eV above the valence-band top its energy is below zero, so it would form until it had pushed the Fermi level back.", "Each charge's spin was chosen at a k-point that splits degenerate levels, and in PBEsol unless another came close there, so a higher one may be the true one. In such a compound of Ta, HSE06's gap may be too wide as well as too narrow, and the levels' depths err with it. The edges' error also passes into the formation energies of charged states, and of those with a shallow or localised carrier.", "The remaining notes are on the crystal's structure and ground state.", "The crystal lies 15 meV per atom above another structure of this formula, a measured one (COD 1535553) in space group P2/c."]}, "run_times": {"this_property": ["Our DFT code, r²SCAN single point (12 atoms, 75 k-points): 7 s on 4 vCPUs (Intel Xeon).", "Our DFT code, HSE06 single point with band energies (12 atoms, 32 k-points, bands at 4 k-points): 28 s on 16 vCPUs (Intel Xeon).", "Our DFT code, r²SCAN single point with band energies (12 atoms, 128 k-points, bands at 4 k-points): 9 s on 4 vCPUs (Intel Xeon).", "Our DFT code, r²SCAN DFPT Γ-point phonons, permittivity and Born charges with their ground state (12 atoms, 75 k-points, further k-points of its own for the field's response): 15 s on 16 vCPUs (AMD EPYC).", "pydefect, finite-size charge corrections, 21 runs: 2 to 3 s each on 4 vCPUs (AMD EPYC), summing to 50 s.", "Its runs, timed or not, include those on the perfect crystal, and any on an element, but not those behind its hull of competing phases."]}}